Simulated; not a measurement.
{"property": "core-level binding energies and their shifts (XPS)", "surface": "Si(100)-(2×1), with one OH and one H on each dimer, and every OH on the same side of the row", "species": "TiI4 (titanium tetraiodide), adsorbed whole. Its Ti is bonded to 1 O of the surface. It accepts 1 hydrogen bond.", "structure_from": "r²SCAN+rVV10 in our DFT code relaxed it, after a search with a learned potential. It's the lowest structure found in which the adsorbate stays whole, and its reactions, which may lead lower, weren't searched for. In that functional it lies at -0.78 eV from the clean slab and the free adsorbate.", "series": ["Core levels after adsorption of compounds of Ti on Si(100)-(2×1), with one OH and one H on each dimer, and every OH on the same side of the row, changing the ligands", "Core levels after adsorption of the compounds MI4 on Si(100)-(2×1), with one OH and one H on each dimer, and every OH on the same side of the row, changing the central atom M", "Core levels after adsorption of TiI4 on Si(100), changing how the surface is ended"], "slab": "The slab was cut from the bulk crystal, with 7 atomic layers and an H-capped back. The lowest 2 layers and their H are held. The best arrangements from annealing with the learned potential PET-MAD-S were at most 0.01 eV lower in DFT. Here its cell has 56 Si, 24 H, 4 O, Ti and 4 I in all, on 1.18 nm², which makes 0.85 of the added species per nm². The clean face is metastable, as a rearranged form of a slab of 84 atoms lies about 0.8 eV lower in r²SCAN+rVV10.", "definition": "A binding energy is the energy that takes one electron out of that atom's core shell, with the other electrons relaxed and the nuclei held, as in the main line of an X-ray photoelectron spectrum (XPS). It counts from the clean face's vacuum level, with the substrate's own lines held where they are on the clean face, as spectra are aligned in practice. A measured spectrum counts from the sample's Fermi level, and so lies several eV lower, so it's the distances between the lines here, the substrate's included, that compare with one. A shift is this line less the other, so that a positive one is a higher binding energy. Its initial-state part is the change in the depth of the shell's Kohn–Sham level without a hole, and its final-state part is the rest, which is negative where the hole is better screened. Satellites, multiplets and vibrations are left out.", "method": "Plane-wave PAW DFT in VASP 6.6.1, in r²SCAN, HSE06 and PBEsol, all on that one structure, with a cutoff of 450 eV, real-space projectors, Gaussian smearing of 0.05 eV, a shifted 2×2 mesh, and the Coulomb kernel cut off across the vacuum. The PAW files are Si_GW, H, O, Ti_sv and I. Each energy is the difference of two self-consistent total energies, with and without the hole (ΔSCF). The hole is spherical and has no spin, and the rest of the core is frozen. The runs have no spin. The electron leaves the slab. Our own classical correction turns the thin slab, with a hole in every cell, into a thick solid with one hole. It treats the hole as a charge in a layered dielectric (after Komsa and Pasquarello, Phys. Rev. Lett. 110, 095505, 2013), whose permittivity is the slab's own answer to a field in r²SCAN. With a hole the bands' fillings are held, with few or no empty bands, so VASP's warnings of too few bands and of their order are expected. The energy is minimised until a step gains under 3 meV, or for at most 16 steps (twice, if those still gain over 30), in PBEsol from the ground state's orbitals, and then in each other functional from the last one's. That aims at the state which grows out of the ground state, though where the hole pulls an empty level down, electrons can drift into it. HSE06 took one point of that mesh, plus r²SCAN's change from there to the whole mesh. Charges are Bader's, from critic2, and count the hole's own. They're only a rough guide to a shift, since a hole makes its atom's basin swell, and the border between two atoms of one element moves easily. So a species' gain of Bader electrons overstates what the hole draws from the slab, most of all where its atom is bonded to the surface. A bond here is a distance within about 0.4 Å of the sum of two covalent radii.", "scale": "The calculation gives only differences, so each functional is made to match one measured line of each element, which no shift depends on: Ti 2p3/2 at 453.8 eV from the Fermi level in titanium (as given by the X-Ray Data Booklet), with HSE06 made to match r²SCAN on TiCl4 gas instead; I 3d5/2 at 627.56 eV in HI gas (as given by Beach, 1985); O 1s at 539.9 eV in H2O gas (as given by Ozaki et al., 2016); Si 2p3/2 at 107.1 eV in SiH4 gas (our estimate from the 107.3 eV that Ozaki et al., 2016 give for Si 2p, which we take for the doublet's centre). ", "known_errors": "Our lab check was on bare and ended faces of Si, Ge, diamond and SiC, small organic molecules on Si and Ge, and bare III–V faces. r²SCAN missed 31 measured shifts between two lines of one element in one sample by 0.12 eV on average, or 25% of their mean size (HSE06 by 0.12 eV and PBEsol by 0.14 eV), and by 0.6 at most, and had the right sign in 24 of the 25 of 0.2 eV or more. It missed 6 distances between lines of unlike elements by 0.17 eV on average, or 0.06% (HSE06 by 0.16 eV and PBEsol by 0.24 eV), and by 0.3 at most. In a change of those from one species or surface to another it missed by 0.23 eV, or 25% of the changes' mean size. That met our own marks. It had no case like this one, with such a species on this sort of substrate, so these values' errors may be larger. A transition metal's own line in a compound is less sure: r²SCAN missed 6 measured shifts of Ti, Cr, Fe and Co between gases by 0.45 eV on average, or 18% (HSE06 by 0.30 eV). The scale of Ti is set in a metallic crystal, and carries over to other materials less well. On such scales r²SCAN's binding energies of gases were off from measurements by -0.1 to +0.1 eV for Sn, -1.2 to -0.3 eV for Ti, -1.1 to -0.3 eV for Cr, +0.3 to +0.4 eV for Fe and +0.2 to +0.9 eV for Co (at most 0.3%), and no other element was tested. A distance between such a line and another element's has that error too, and shifts between like compounds should be surer. On the molecules by which we chose the PAW files, r²SCAN's shifts differed on average from those of all-electron PySCF, whose whole core relaxes, by 0.09 eV for Ti (3%; 3 molecules; 0.10 eV in the final-state part alone), 0.05 eV for I (1%; 3 molecules; 0.32 eV in the final-state part alone), 0.03 eV for O (2%; 8 molecules; 0.05 eV in the final-state part alone) and 0.18 eV for Si (7%; 6 molecules; 0.11 eV in the final-state part alone). In tests on a few insulators and semiconductors, a line moved by 0.03 eV on average and 0.16 at most with the holes twice as far apart, at the same coverage (21 holes, in PBEsol); by 0.03 eV on average and 0.10 at most with a thicker slab (9 holes, in PBEsol); by 0.01 eV on average and 0.08 at most with a finer k-mesh (15 holes, in PBEsol); by 0.03 eV on average and 0.13 at most with a cutoff of 600 eV and exact projectors (9 holes, in r²SCAN). No shift of a surface species from a free molecule was checked against measurements, and such a one also has the error of the face's vacuum level. The lines are for this coverage, and include the field of the species in the other cells. In three PBEsol tests outside metals, a quarter of the coverage moved a line by 0.14 to 0.37 eV, or 14 to 27% of the species' change to the vacuum level. A line also depends on its structure: bonds 0.02 Å shorter moved one molecule's Hf 4f by 0.22 eV.", "substrate": {"about": "Its own lines are of a hole on one atom near the clean slab's middle, which is only 6 Å under its outermost atoms, moved by their initial-state shifts to the mean of that element's atoms there.", "binding_energy_eV": {"Si 2p3/2": {"r²SCAN": 103.57, "HSE06": 103.68, "PBEsol": 103.71}}, "standard_deviation_of_those_atoms'_levels_in_r²SCAN_eV": {"Si": 0.15}, "electronic_permittivity_in_the_slab's_middle_in_r²SCAN": 11.5, "change_of_the_vacuum_level_from_the_clean_face's_in_r²SCAN_eV": 0.7}, "lines": [{"line": "Ti 2p3/2", "atom": "Ti1", "which_is": "Ti in TiI4, bonded to 4 I, and to O of the surface", "atoms_like_it_with_itself": 1, "bond_lengths_ang": {"I": [2.58, 2.6, 2.61, 2.62], "surface O": [2.2]}, "height_over_the_clean_face's_outermost_heavy_atom_ang": 2.0, "doubt": "Its energy was slow to settle, probably as electrons drifted into a level that the hole pulls down. So every functional's value may include some or all of that transfer, and a measured line may be split, or lie higher. ", "binding_energy_eV": {"r²SCAN": 460.91, "HSE06": 461.06, "PBEsol": 460.61}, "shifts": [{"from": "free TiI4's Ti bonded to 4 I", "eV": {"r²SCAN": -2.23, "HSE06": -2.02, "PBEsol": -2.21}, "initial-state_part_in_r²SCAN_eV": -0.26, "final-state_part_in_r²SCAN_eV": -1.97}], "in_r²SCAN": {"bader_charge_without_and_with_the_hole_e": [1.72, 1.37], "species'_gain_of_bader_electrons_with_the_hole": 0.52, "correction_for_the_hole's_images_already_included_eV": 2.98}}, {"line": "I 3d5/2", "atom": "I2", "which_is": "I in TiI4, bonded to Ti", "atoms_like_it_with_itself": 4, "bond_lengths_ang": {"Ti": [2.62]}, "height_over_the_clean_face's_outermost_heavy_atom_ang": 2.9, "doubt": "Its energy was slow to settle, probably as electrons drifted into a level that the hole pulls down. So every functional's value may include some or all of that transfer, and a measured line may be split, or lie higher. ", "binding_energy_eV": {"r²SCAN": 624.12, "HSE06": 624.24, "PBEsol": 624.13}, "shifts": [{"from": "free TiI4's I bonded to Ti", "eV": {"r²SCAN": -2.03, "HSE06": -1.97, "PBEsol": -2.05}, "initial-state_part_in_r²SCAN_eV": -0.81, "final-state_part_in_r²SCAN_eV": -1.22}], "in_r²SCAN": {"bader_charge_without_and_with_the_hole_e": [-0.45, 0.12], "species'_gain_of_bader_electrons_with_the_hole": 0.21, "range_of_the_like_atoms'_initial-state_shifts_from_this_one_eV": [-0.13, 0.22], "correction_for_the_hole's_images_already_included_eV": 3.26}}, {"line": "O 1s", "atom": "O3", "which_is": "surface O bonded to H and Si, and to Ti of the species", "atoms_like_it_with_itself": 1, "bond_lengths_ang": {"H": [0.98], "Si": [1.73], "species Ti": [2.2]}, "hydrogen_bonds": ["donated to O, 1.98 Å from the H"], "height_over_the_clean_face's_outermost_heavy_atom_ang": 0.1, "binding_energy_eV": {"r²SCAN": 536.99, "HSE06": 537.01, "PBEsol": 536.9}, "in_r²SCAN": {"bader_charge_without_and_with_the_hole_e": [-1.51, -0.97], "correction_for_the_hole's_images_already_included_eV": 2.98}}], "agreement_of_the_functionals": {"shifts_whose_sign_they_agree_on": 2, "shifts_whose_sign_they_disagree_on": 0, "their_mean_span": "0.15 eV, or 7% of the shifts' mean size"}, "clean_face's_top_atoms'_binding_energies_in_r²SCAN_eV": ["O bonded to H and Si, 0.0 Å deep: 536.60"], "structure": {"about": "In Å, with z along the outward normal. The atoms with lines are numbered, and the rest of the species and the slab's nearest atoms follow.", "cell_ang": [[10.872, 0.0, 0.0], [0.0, 10.872, 0.0], [0.0, 0.0, 25.0]], "atoms": ["Ti1 0.00 0.00 0.00", "I2 1.46 1.96 0.93", "O3 1.01 0.44 -1.91", "I -1.13 -0.48 2.29", "I -2.20 0.44 -1.28", "I 0.78 -2.47 -0.38", "H 1.59 1.23 -1.81", "Si 1.14 -0.21 -3.51", "H -1.90 -2.68 -1.28", "O 2.95 2.63 -2.11", "H -2.32 3.32 -2.14", "H -5.18 0.40 -2.15", "H 3.32 -2.29 -2.20", "H 3.44 2.97 -1.36", "H 0.37 -5.15 -2.17", "Si 1.96 1.54 -4.87", "Si 2.82 -1.95 -3.55", "O -2.46 -2.97 -2.01", "Si -0.78 -1.14 -4.58"]}, "run_times": ["the ground state of a slab in VASP, in PBEsol and then r²SCAN, with its answer to a field (89 atoms): 602 s on 16 vCPUs (Intel Xeon).", "the ground state of a slab in VASP, in PBEsol and then r²SCAN and then HSE06 (89 atoms): 542 s on 16 vCPUs (Intel Xeon).", "a core hole of a slab in VASP, in PBEsol and then r²SCAN, 3 runs (89 atoms): 256 to 414 s each on 16 vCPUs (AMD EPYC, Intel Xeon).", "a core hole of a slab in VASP, in PBEsol and then r²SCAN and then HSE06, 3 runs (89 atoms): 505 to 551 s each on 16 vCPUs (AMD EPYC, Intel Xeon)."]}